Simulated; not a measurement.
{"property": "binding of a point defect to a dislocation", "host": "AlAs", "host_structure": "zinc-blende", "dislocation": "perfect 60° dislocation", "burgers_vector": "1/2⟨110⟩, 4.02 Å long", "line": "⟨110⟩", "glide_plane": "{111}", "core": "Al core", "form": "glide set, with a 5/7 ring and a single period (rings as seen along the line)", "defect": "C in place of As", "series": ["Substitutes for As, and its vacancy, at the perfect 60° dislocation (Al core) in AlAs, by defect", "C in place of As at the dislocations of AlAs, by dislocation"], "definition": "The defect's energy in the perfect crystal less that at its best place found at the core, each over the same cell without it, so that a positive value means attraction. The defect is defined by the atoms added and removed, and may take any shape. The main value has the Fermi level at the middle of each method's own gap, and on each side the charge that HSE06 makes stable there, among those found. The cores' own bands keep their filling.", "cell": "A periodic cell of 576 atoms, 16.1 Å long along the line, has two straight dislocations of opposite sign. Each lies 20 Å from the nearest other, and the cell was strained to cancel its mean stress, except along the line. They were begun undissociated, and the cell is too small for widely split partials. The two cores are chemically unlike, and can carry opposite charges, which shifts each one's electrostatic potential. One dislocation takes the defect.", "method": "Plane-wave PAW DFT in our DFT code, at 0 K, with no vibrations or spin–orbit coupling. Every run has a cutoff of 330 eV (the middle of its fade, and below the program's default for many elements), with our DFT code's larger frozen core for As, and Gaussian smearing of 0.01 eV. r²SCAN relaxed the structures, at its own lattice. The values in HSE06 and a dielectric-dependent r²SCAN hybrid (12.1% exact exchange, which is 1/ε∞ in r²SCAN) are single points on those. Each supercell's energy follows our DFT code's search for lower electronic states, magnetic ones included. The reference is a perfect supercell of 576 atoms with the same length along the line. Forces are under 0.02 eV/Å, at the k-point (¼, ¼, ¼). Charged cells have Kumagai and Oba's correction, with r²SCAN's static permittivity (a mean of 10.3), and the two cells are aligned by the potential at the atoms farthest from the cores. A charge counts only where our own test finds its carriers bound to the defect, and not spread through the cell or along a core. A carrier that only a hybrid's own relaxation would trap is missed.", "search": "At the core the learned potential PET-MAD made 57 relaxations, from unlike sites and from random leaps. At each charge of the main search another learned potential relaxed 36 starts. DFT relaxed 28 structures: the lowest of those and some sites picked for their strain or bonding, and at other charges its own lowest and some with a bond opened. The perfect crystal was searched likewise, with 3 in DFT.", "known_errors": "This kind of calculation missed its small check against measurements. In Si, r²SCAN binds neutral O 44% and neutral B 90% more strongly than measured, and neutral Au 53% more weakly, though measurements average over sites. A weaker check of sites, mostly against images of nitride alloys, passed with 9 of 10: in eight cases in GaN, AlN and diamond (four from one experiment) r²SCAN puts the solute on the observed side of the core, as its size alone would, and in GaN it picks the dislocation that gathers more Al, but not the one that gathers more Mg. Binding energies in other hosts, and the charge levels, are unchecked. In 15 repeats, a cell with 1.8 times the atoms changed r²SCAN's binding by 0.025 eV (3%) on average, and by up to 0.08 eV (20%) for a charged dopant in GaAs. In 5, a longer line changed it by 0.016 eV (1%) on average. In 29 random cases, two searches from different seeds, one twice as wide and neither with exchanges of atoms, gave main values within 0.05 eV in 25. For a vacancy and an interstitial in SiC they differed by 0.6 and 0.7 eV (19 and 66%). In 6 cases the energy at some charge differed by over 0.1 eV, so the other charges and the levels are less sure. On 67 bindings in 14 semiconductors, r²SCAN in VASP differed by 0.024 eV (2%) on average, and at most by 0.18 eV (43%), for Cu in InP. That leaves out five in which VASP ended in another spin state, and those in which it gave no value. In 58 tests of r²SCAN, PBEsol and RPBE on small cells, these settings gave forces within 0.5% of those at 600 eV with the default cores.", "doubts": ["A charged defect's binding here includes the electrostatic potential of a charged line, which depends on the distance to the other core, and in a real crystal on its screening."], "charge": {"at_the_core": -1, "in_the_perfect_crystal": -1}, "binding_energy_eV": {"r²SCAN": 0.9, "HSE06": 0.9, "dielectric-dependent r²SCAN hybrid": 0.95}, "agreement": "All find attraction. They span 0.05 eV, or 5% of their mean size.", "by_charge": {"+3": {"r²SCAN at the core": "leaves holes in a band", "r²SCAN in the perfect crystal": "not calculated"}, "+1": {"r²SCAN at the core": "4 Al at 1.92–2.03 Å, 0.0 μB", "r²SCAN in the perfect crystal": "leaves holes in a band"}, "0": {"r²SCAN at the core": "4 Al at 1.92–2.02 Å, 1.0 μB", "r²SCAN in the perfect crystal": "leaves holes in a band"}, "−1": {"r²SCAN at the core": "4 Al at 1.95–1.99 Å, 0.0 μB", "r²SCAN in the perfect crystal": "4 Al at 2.02 Å, 0.0 μB", "binding_eV": {"r²SCAN": 0.9, "HSE06": 0.9}}, "−2": {"r²SCAN at the core": "4 Al at 1.95–1.99 Å, 1.0 μB, but not stable while the clean core is neutral, so the core itself may hold these carriers", "r²SCAN in the perfect crystal": "not calculated"}, "−3": {"r²SCAN at the core": "4 Al at 1.95–1.98 Å, 0.0 μB, but not stable while the clean core is neutral, so the core itself may hold these carriers", "r²SCAN in the perfect crystal": "not calculated"}}, "charge_levels": {"about": "Transitions between the charges that count, in eV above the perfect crystal's valence edge, so with no shallow, hydrogen-like ones. HSE06 has only the charges that r²SCAN makes stable, or nearly so, in or near its gap, at the core or in the crystal. The core's are given only within the window in which the clean core stays neutral, as judged by the clean array's bands and by opening or forming a bond to trap two carriers, with like trials of one.", "r²SCAN": {"crystal's_gap": 1.81, "in_the_perfect_crystal": "none found", "window": [0.4, 1.21], "at_the_core": "none found", "binding_eV_with_the_Fermi_level_at_the_window's_ends": [0.94, 0.9]}, "HSE06": {"crystal's_gap": 2.09, "in_the_perfect_crystal": "none found", "window": [0.43, 1.48], "at_the_core": {"+1/−1": 0.62}, "binding_eV_with_the_Fermi_level_at_the_window's_ends": [1.29, 0.9]}}, "by_place": {"about": "r²SCAN's binding at each unlike place that it relaxed, with the charge −1 there and in the perfect crystal.", "columns": ["x from the core's middle (Å)", "y", "the clean site's volume (% over the crystal's)", "nearest atoms", "binding (eV)"], "rows": [[-0.5, 3.3, -5.9, "4 Al at 1.95–1.99 Å", 0.9], [2.8, 3.2, -4.7, "4 Al at 1.97–2.00 Å", 0.57], [-3.8, 3.0, -2.1, "4 Al at 1.97–2.01 Å", 0.45], [-2.1, -0.2, 1.4, "4 Al at 1.95–2.06 Å", 0.32], [-9.7, 9.5, 0.0, "4 Al at 2.01–2.02 Å", 0.04, "between the dislocations"], [2.8, 3.2, -4.7, "4 Al at 1.93–2.02 Å", -0.1], [-0.1, -3.4, 15.1, "4 Al at 2.03–2.14 Å", -1.05]]}, "structures_in_r²SCAN": {"about": "Of the main states. Atoms are given in Å from the guest, with z along the line, and at the core y normal to {111}. The crystal's nearest neighbours are 2.46 Å apart. A Löwdin charge depends on its basis, and suits only a comparison of the two places.", "clean_core": {"period_ang": 4.02, "in_8.03_ang_of_line": {"rings_of_3_4_5_or_7_atoms": {"5": 2, "7": 6}, "atoms_without_their_four_usual_neighbours": {"Al bonded to 1 Al and 2 As": 2, "Al bonded to 1 Al and 3 As": 2}}, "shortest_and_longest_bonds_ang": {"Al–As": [2.38, 2.64], "Al–Al": [2.53, 2.53]}, "least_and_greatest_bond_angle_deg": [92, 141]}, "at_the_core": {"ang_from_the_core's_middle": 3.3, "side": "the extra half-plane's (compressed)", "clean_site's_Voronoi_volume_percent_over_the_crystal's": -5.9, "clean_site's_neighbours": {"Al": 4}, "electron's_potential_energy_at_the_clean_site_over_the_far_atoms'_eV": -0.11, "nearest_atoms": "4 Al at 1.95–1.99 Å", "ang_off_its_site": 0.16, "host_atoms_that_moved_over_0.3_bonds": 0, "Lowdin_charge_e": -1.08, "moment_added_to_the_cell_muB": 0.0, "charge_correction_eV": 0.06, "atoms": ["C 0.00 0.00 0.00", "Al 0.29 -1.85 0.55", "Al -0.94 0.57 -1.63", "Al 1.87 0.66 -0.14", "Al -0.97 0.63 1.62", "As 3.24 -0.11 1.72", "As -3.21 -0.30 -1.78", "As 2.20 3.07 -0.16", "As -1.17 3.00 -1.99", "As -1.16 3.04 1.96", "As -0.03 -0.10 3.82", "As -1.55 -3.46 0.49", "As 3.19 -0.14 -2.15", "As -3.21 -0.26 2.15", "Al 2.60 -2.46 1.47", "As -0.04 -0.06 -3.97", "Al 0.32 -2.31 -3.24", "Al -2.87 -2.72 -1.51", "Al 2.71 -2.51 -2.42"]}, "in_the_perfect_crystal": {"nearest_atoms": "4 Al at 2.02 Å", "ang_off_its_site": 0.0, "host_atoms_that_moved_over_0.3_bonds": 0, "Lowdin_charge_e": -1.05, "moment_added_to_the_cell_muB": 0.0, "charge_correction_eV": 0.06, "atoms": ["C 0.00 0.00 0.00", "Al 0.00 -2.02 0.00", "Al 1.90 0.67 0.00", "Al -0.95 0.67 1.65", "Al -0.95 0.67 -1.65", "As 1.12 -3.19 1.94", "As -3.37 0.01 1.96", "As 1.12 -3.19 -1.94", "As -2.24 -3.19 0.00", "As -1.13 3.17 1.96", "As -3.37 0.01 -1.97", "As -1.13 3.17 -1.97", "As 3.39 0.01 1.94", "As 2.27 3.17 0.00", "As 3.38 0.01 -1.94", "As -0.02 0.01 3.91", "As -0.02 0.01 -3.92"]}}, "run_times": ["r²SCAN relaxation of the host alone in the dipole's cell, with a search for lower electronic states, in our DFT code (576 atoms): 31 s on one H100.", "a search of a defect's sites and shapes, with the learned potential PET-MAD, 2 runs (576 atoms): 243 to 331 s each on 16 vCPUs (AMD EPYC, AMD EPYC 9755).", "r²SCAN relaxation of the defect in the dipole's cell, with a search for lower electronic states, in our DFT code, 28 runs (576 atoms): 32 to 268 s each on one H100.", "relaxations with a learned potential, and not DFT, 9 runs (576 atoms): 3 to 10 s each on one shared H100.", "r²SCAN relaxation of the host after the guest has left, in the dipole's cell, with a search for lower electronic states, in our DFT code, 9 runs (576 atoms): 32 to 47 s each on one H100.", "HSE06 single point of the defect in the dipole's cell, with a search for lower electronic states, in our DFT code, 4 runs (576 atoms): 51 to 54 s each on one H100.", "HSE06 single point of the host alone in the dipole's cell, with a search for lower electronic states, in our DFT code (576 atoms): 49 s on one H100.", "r²SCAN relaxation of carriers that the clean core traps, in the dipole's cell, with a search for lower electronic states, in our DFT code, 6 runs (576 atoms): 59 to 169 s each on one H100.", "HSE06 single point of carriers that the clean core traps, in the dipole's cell, with a search for lower electronic states, in our DFT code, 3 runs (576 atoms): 52 to 53 s each on one H100.", "dielectric-dependent r²SCAN hybrid single point of the defect in the dipole's cell, with a search for lower electronic states, in our DFT code (576 atoms): 74 s on one H100.", "dielectric-dependent r²SCAN hybrid single point of the host alone in the dipole's cell, with a search for lower electronic states, in our DFT code (576 atoms): 70 s on one H100.", "r²SCAN relaxation of the host alone in the perfect supercell, with a search for lower electronic states, in our DFT code (576 atoms): 24 s on one H100.", "r²SCAN relaxation of the defect in the perfect supercell, with a search for lower electronic states, in our DFT code, 3 runs (576 atoms): 28 to 49 s each on one H100.", "HSE06 single point of the defect in the perfect supercell, with a search for lower electronic states, in our DFT code (576 atoms): 48 s on one H100.", "HSE06 single point of the host alone in the perfect supercell, with a search for lower electronic states, in our DFT code (576 atoms): 50 s on one H100.", "dielectric-dependent r²SCAN hybrid single point of the defect in the perfect supercell, with a search for lower electronic states, in our DFT code (576 atoms): 70 s on one H100.", "dielectric-dependent r²SCAN hybrid single point of the host alone in the perfect supercell, with a search for lower electronic states, in our DFT code (576 atoms): 72 s on one H100."]}